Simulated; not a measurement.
{"formula": "CaCuIn2", "space_group": "Cmcm", "property": "electric field gradients and quadrupole couplings", "method": {"name": "r²SCAN", "program": "dft", "known_error": "In our tests on 74 crystals, 83 quadrupole couplings of various elements lay typically 10% from the measured ones, and within 25% four times in five, though small ones can be far off."}, "notes": ["The gradients are for atoms at rest. Vzz is the tensor's principal value of largest size. A coupling is the size of eQVzz/h, for the isotope's tabulated quadrupole moment Q (Stone, IAEA, INDC(NDS)-0833, 2021).", "Spin–orbit coupling is left out, which can move the gradients at and beside In. In our tests it moved some heavy elements' by next to nothing, and Bi's in Bi₂Se₃ by over half."], "caution": "Some of these results are doubtful; see the notes after them.", "structure": {"cell": {"a": 4.419, "b": 10.781, "c": 7.427}, "sites": [["Ca", "4c", 0, 0.0667, 0.25], ["Cu", "4c", 0, 0.7841, 0.25], ["In", "8f", 0, 0.3556, 0.0516]], "relaxed_in": "r²SCAN", "starting_structure": "a measured one from the Crystallography Open Database"}, "values": {"sites": {"Ca": {"Vzz_1e21_V_per_m2": 1.51, "asymmetry": 0.69, "isotope": "43Ca", "quadrupole_coupling_size_MHz": 1.49, "highest_NQR_line_MHz": 0.302}, "Cu": {"Vzz_1e21_V_per_m2": -1.29, "asymmetry": 0.7, "Vzz_axis": "along a", "isotope": "63Cu", "quadrupole_coupling_size_MHz": 6.87, "highest_NQR_line_MHz": 3.71}, "In": {"Vzz_1e21_V_per_m2": 7.88, "asymmetry": 0.55, "isotope": "115In", "quadrupole_coupling_size_MHz": 147, "highest_NQR_line_MHz": 23.9}}}, "ground_state": {"method": "r²SCAN", "program": "dft", "energy_above_hull_meV_per_atom": 39, "magnetic_order": "none"}, "notes_on_the_results": {"notes": ["By Löwdin's projections, Cu's d orbitals hold 9.74 electrons, and dxy + dx²−y² − (dxz + dyz)/2 − dz² is −0.01, with z along the axis of Vzz. These counts move charge from anions to cations, so they compare only between sites with like neighbours, and to about 0.03 electron. A positive imbalance makes Vzz more positive, but uneven p orbitals, which aren't counted, often outweigh it.", "At Ca and In, a coarser mesh of k-points may change the gradient by up to a quarter, or by 0.04 × 10²¹ V/m² where it is small."]}, "run_times": {"this_property": ["r²SCAN single point with electric field gradients, 2 runs (8 atoms): 10 s (1,080 k-points) and 12 s (2,240 k-points) on 16 vCPUs (AMD EPYC).", "r²SCAN single point (8 atoms, 540 k-points): 19 s on 4 vCPUs (AMD EPYC).", "Together these used 7.1 vCPU-minutes."]}}